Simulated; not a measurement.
{"formula": "AgV(SO4)2", "space_group": "R-3", "property": "magnetic ground state among collinear orders", "method": {"name": "r²SCAN+U (U = 1 eV on V)", "program": "dft", "known_error": "On oxides and halides with a U in our tests, it told rightly whether a magnet has a net moment or is an antiferromagnet in 158 of 184, missed measured ordered moments by 0.3 μB on average, and gave an order to 10 of 11 that really have none. Its competing phases and elements may have used one too. Put on one zero, their energies agreed within 0.13 meV per atom in nine of ten, but about one magnetic run in fifty ended in another state."}, "notes": ["The moments are spins alone, and a site's is that within a sphere whose radius is about 0.4 of its atom's shortest bond.", "In our tests on oxides, the gap in r²SCAN with a U missed measured ones by 0.5 eV on average, and was about as often too wide as too narrow."], "caution": "Some of these results are doubtful; see the notes after them.", "structure": {"cell": {"a": 4.747, "c": 21.765}, "sites": [["Ag", "3a", 0, 0, 0], ["V", "3b", 0, 0, 0.5], ["S", "6c", 0, 0, 0.2451], ["O", "6c", 0, 0, 0.3118], ["O", "18f", 0.0215, 0.305, 0.2216]], "relaxed_in": "r²SCAN+U (U = 1 eV on V)", "starting_structure": "a calculated one from the Alexandria database"}, "values": {"magnetic_order": "ferromagnetic", "kind_of_order_is_decided_in_this_method": false, "net_moment_μB_per_formula_unit": 2.0, "magnetisation_T": 0.16, "site_moments_μB": {"V": 1.58}, "list_of_orders": [{"order": "parallel spins", "energy_meV_per_magnetic_atom": 0}, {"order": "spins opposed in none of the V–V pairs at 4.75 Å and all at 7.76 Å", "energy_meV_per_magnetic_atom": 0.0}, {"order": "spins opposed in 2/3 of the V–V pairs at 4.75 Å and 2/3 at 7.76 Å", "energy_meV_per_magnetic_atom": 0.6}, {"order": "spins opposed in 2/3 of the V–V pairs at 4.75 Å and 1/3 at 7.76 Å", "energy_meV_per_magnetic_atom": 0.6}]}, "ground_state": {"method": "r²SCAN+U", "program": "dft", "energy_above_hull_meV_per_atom": 7}, "notes_on_the_results": {"notes": ["By their coarse meshes of k-points, the list's energies can be several meV off.", "The lowest orders that were compared lie within 1 meV per magnetic atom of each other, so in this method the crystal would order only below about 10 K, if at all, unless other pairs of spins couple more strongly.", "The crystal lies 7 meV per atom above another structure of this formula, one from the Materials Project in space group C2/m.", "The magnetic order is undecided, since the lowest states are too close to rank with confidence. One of them has opposed spins and no net moment, and the values are for another.", "This is the lowest state found from five collinear starts. The list's distances and energies, per V, are from rougher runs with fewer k-points, on the structure relaxed from parallel spins. With the full k-points, and relaxed only where that promised a gain, the best other state lies within 0.1 meV per V of it. In the rougher runs, an opposed order at +0.6 meV per V has a gap in r²SCAN+U that is 0.16 eV wider than parallel spins'. The list leaves out the state without moments, which lies at +2114.", "The electrons with a U may settle in several states, and this is the lowest that a search found in this cell."]}}